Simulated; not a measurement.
{"formula": "BiScO3", "space_group": "R3c", "property": "electronic permittivity and Born charges", "method": {"name": "HSE06 perturbation theory, with the ions held, on the structure from r²SCAN", "program": "dft", "known_error": "In our tests of HSE06 on 19 crystals without moments, the electronic permittivity was typically 2% from the measured one, and at worst 35% too low."}, "notes": ["The indices and the reflectance, at normal incidence, hold well below the gap and above the vibrations, and the polarisability is by Clausius and Mossotti's relation. A single permittivity is a mean over directions, and the single index and the reflectance follow from the mean electronic permittivity. The principal indices are listed lowest first, and the birefringence is their spread.", "Tensors have x along a and y in the plane of a and b, and a Born tensor is that of the atom at its site's listed position, with a row for each direction of the field.", "The structure's stability wasn't tested in HSE06.", "The values leave out spin–orbit coupling.", "The remaining notes are on the crystal's structure and ground state.", "With spin–orbit coupling a gap in r²SCAN is usually too narrow, so it needn't be nearer the real one than the gap without."], "structure": {"cell": {"a": 5.756, "c": 14.423}, "sites": [["Bi", "6a", 0, 0, 0], ["Sc", "6a", 0, 0, 0.2148], ["O", "18b", 0.1013, 0.359, 0.2772]], "relaxed_in": "r²SCAN", "starting_structure": "a calculated one from the Materials Project"}, "values": {"electronic_permittivity": 5.09, "refractive_index": 2.26, "principal_refractive_indices": [2.219, 2.274, 2.274], "birefringence": 0.055, "reflectance_below_the_gap": 0.149, "electronic_polarisability_Å3_per_formula_unit": 9.5, "electronic_permittivity_tensor": [[5.17, 0, 0], [0, 5.17, 0], [0, 0, 4.92]], "born_charges_e": [{"site": "Bi", "mean": 4.48, "tensor": [[4.57, -0.37, 0], [0.37, 4.57, 0], [0, 0, 4.3]]}, {"site": "Sc", "mean": 3.84, "tensor": [[3.99, -0.01, 0], [0.01, 3.99, 0], [0, 0, 3.56]]}, {"site": "O", "mean": -2.77, "tensor": [[-2.43, -0.32, 0.73], [-0.06, -3.27, -0.03], [0.74, -0.16, -2.62]]}]}, "ground_state": {"method": "r²SCAN", "program": "dft", "energy_above_hull_meV_per_atom": 27, "magnetic_order": "none"}, "notes_on_the_results": {"notes": ["The remaining notes are on the crystal's structure and ground state.", "Without spin–orbit coupling, a wide gap in r²SCAN of an oxide of Bi is typically within about 10% of the measured edge of absorption."]}, "run_times": {"this_property": ["HSE06 single point (10 atoms, 16 k-points): 8 s on 16 vCPUs (AMD EPYC).", "HSE06 DFPT permittivity and Born charges with their ground state (10 atoms, 16 k-points, 32-point k-mesh for the field's response in a reduced basis, 384-point k-mesh for the sum of the electric susceptibility, 2×2×2 k-mesh for the exact exchange in that response): 7.4 min on 32 vCPUs (AMD EPYC).", "Together these used 4.0 vCPU-hours."]}}